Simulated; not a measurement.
{"formula": "LaPdBi", "space_group": "F-43m", "property": "point defect", "of": {"defect": "C on Bi's site"}, "method": {"name": "HSE06 supercell at one k-point, with the atoms held where r²SCAN+rVV10 left them after a search in PBEsol, and corrected for its size", "program": "VASP 6.6.1, with our DFT code for the band gap and the permittivities, and pydefect 0.10.1 for the correction"}, "notes": ["Charges from +1 to −1 were calculated, in a supercell of 48 atoms whose images lie 11.9 Å apart. There, at one mean-value k-point, away from Γ, VASP relaxed ten defect structures with PBEsol, and then, with r²SCAN+rVV10, the best at each charge that the defect held. A relaxation stops, often at its first step in the second functional, once it is predicted to gain under 4 meV more in the first or 8 meV in the second, and that gain is counted. One that runs out of steps may have up to 50 meV left. The size correction (after Kumagai and Oba) uses a static permittivity of 21.", "Only the nearest neighbours are listed, so longer bonds may be left out.", "A shallow level's depth isn't the hybrid's own, since the model takes its mass and permittivity from the study in r²SCAN.", "The remaining notes are on the crystal's structure and ground state.", "The ground state's two gaps alone don't show whether spin–orbit coupling has inverted the bands.", "Without spin–orbit coupling, the gap in r²SCAN+rVV10 of a compound of Pb, Bi or Po can be far wider than the real one, as it is in PbTe and Bi₂Te₃.", "With spin–orbit coupling a gap in r²SCAN+rVV10 is usually too narrow, unless the bands are inverted, so it needn't be nearer the real one than the gap without."], "structure": {"cell": {"a": 6.888}, "sites": [["La", "4a", 0, 0, 0], ["Pd", "4c", 0.25, 0.25, 0.25], ["Bi", "4b", 0.5, 0.5, 0.5]], "relaxed_in": "r²SCAN+rVV10", "starting_structure": "a calculated one from the Materials Project"}, "values": {"host_band_gap_eV": 0.48, "stable_charges": [0, -1], "transition_levels": [{"charges": "0/-1", "above_valence_band_eV": 0.0, "below_conduction_band_eV": 0.48, "kind": "shallow acceptor"}]}, "ground_state": {"method": "r²SCAN+rVV10", "program": "our DFT code", "energy_above_hull_meV_per_atom": 0, "magnetic_order": "none"}, "notes_on_the_results": {"notes": ["VASP then ran HSE06 on four of the defect's structures and on the perfect cell, with the atoms held. Those are the states that were stable in r²SCAN or might become so, and the hybrid hasn't tested any other charge. The valence-band top is the perfect cell's highest level, moved by r²SCAN's step from its k-point to the true top, and the gap of 0.5 eV is HSE06's by our DFT code. These values leave out spin–orbit coupling, which narrows the ground state's gap by 0.19 eV.", "As the Fermi level rises through the gap, the defect's charge goes from 0 to −1. (0/−1) is shallow: no deeper state of its hole was found, and a hydrogen-like model with a calculated band mass of 0.29 free-electron masses binds it by under 0.01 eV. No positive state was found to be stable in the gap (though the crossing (+1/−1) lies only 0.19 eV inside the valence band).", "Counting from the valence-band top, the study from r²SCAN+rVV10's energies, in the same gap, has (0/−1) shallow, under 0.01 eV from the valence-band top by a hydrogen-like model.", "At a charge of −1, it has 3 La at 2.56 to 2.60 Å and 3 Pd at 3.01 to 3.15 Å, where Bi had 4 Pd at 2.98 Å and 6 La at 3.44 Å (of which 3 La are now 3.94 to 4.00 Å away and 1 Pd is now 4.19 Å away), and lies 0.9 Å off the site.", "Much of the conduction-band bottom lies on La, whose 4f levels r²SCAN+rVV10 misplaces, so the defect's levels are less sure than usual. This method can miss carriers that trap themselves on low-spin Co in its oxides, so it may miss one on Pd here, and a shallow level may in truth be deep."], "on_the_method": {"known_error": "Only two deep acceptors' levels were checked, which were 0.06 and 0.13 eV deeper than measured."}}, "run_times": {"this_property": ["Our DFT code, r²SCAN single point, 2 runs (3 atoms): 5 s (5×5×5 k-mesh) and 5 s (8×8×8 k-mesh) on 4 vCPUs (AMD EPYC).", "Our DFT code, r²SCAN single point with band energies, 2 runs (3 atoms, 7×7×7 k-mesh): 4 s (bands at 8 k-points) and 7 s (bands at 69 k-points) on 4 vCPUs (AMD EPYC).", "Our DFT code, HSE06 single point with band energies (3 atoms, 6×6×6 k-mesh, bands at 1 k-point): 10 s on 16 vCPUs (AMD EPYC).", "Our DFT code, r²SCAN single point with band energies (3 atoms, 6×6×6 k-mesh, bands at 4 k-points): 3 s on 4 vCPUs (Intel Xeon).", "Our DFT code, r²SCAN DFPT Γ-point phonons, permittivity and Born charges with their ground state (3 atoms, 8×8×8 k-mesh, 12×12×12 k-mesh for the density and further k-points of its own for the field's response): 52 s on 4 vCPUs (Intel Xeon).", "pydefect, finite-size charge corrections, 10 runs: 2 to 3 s each on 4 vCPUs (AMD EPYC), summing to 24 s.", "Its runs, timed or not, include those on the perfect crystal, and the semilocal search for the defect's structures."]}}